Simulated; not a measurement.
{"formula": "Sm(SeO3)Cl", "space_group": "Pnma", "property": "electric field gradients and quadrupole couplings", "method": {"name": "r²SCAN", "program": "our DFT code", "known_error": "In our tests on 74 crystals, 83 quadrupole couplings of various elements lay typically 10% from the measured ones, and within 25% four times in five, though small ones can be far off."}, "notes": ["The gradients are for atoms at rest. Vzz is the tensor's principal value of largest size. A coupling is the size of eQVzz/h, for the isotope's tabulated quadrupole moment Q (Stone, IAEA, INDC(NDS)-0833, 2021). A site's number counts its element's sites in the structure's order.", "Any hyperfine field from the 4f moments of Sm is left out.", "The remaining notes are on the crystal's structure and ground state.", "Sm is calculated as trivalent, with its 4f electrons held in the core, so their moment and levels are left out. Its PAW file is pslibrary's, regenerated with an added f projector that was set by agreement with VASP.", "Sm's empty 4f level may really lie below the conduction band, and narrow the gap.", "The gap in r²SCAN is usually too narrow, unless a real 4f level lies inside it."], "structure": {"cell": {"a": 7.38, "b": 7.104, "c": 8.974}, "sites": [["Sm", "4c", 0.1087, 0.25, 0.0382], ["Se", "4c", 0.213, 0.25, 0.6308], ["Cl", "4c", 0.4438, 0.25, 0.1823], ["O", "4c", 0.2519, 0.25, 0.8145], ["O", "8d", 0.143, 0.5754, 0.0688]], "relaxed_in": "r²SCAN", "starting_structure": "a calculated one from the Materials Project"}, "values": {"sites": {"Sm": {"Vzz_1e21_V_per_m2": null}, "Se": {"Vzz_1e21_V_per_m2": -36.1, "asymmetry": 0.17}, "Cl": {"Vzz_1e21_V_per_m2": 4.7, "asymmetry": 0.38, "Vzz_axis": "at 18° to its shortest bond (to Sm)", "isotope": "35Cl", "quadrupole_coupling_size_MHz": 9.29, "highest_NQR_line_MHz": 4.76}, "O1": {"Vzz_1e21_V_per_m2": 13.1, "asymmetry": 0.16, "isotope": "17O", "quadrupole_coupling_size_MHz": 8.11, "highest_NQR_line_MHz": 2.42}, "O2": {"Vzz_1e21_V_per_m2": 13.2, "asymmetry": 0.09, "isotope": "17O", "quadrupole_coupling_size_MHz": 8.17, "highest_NQR_line_MHz": 2.45}}}, "ground_state": {"method": "r²SCAN", "program": "our DFT code", "energy_above_hull_meV_per_atom": 0, "magnetic_order_without_4f_moments": "none"}, "notes_on_the_results": {"notes": ["In 10²¹ V/m², Vzz comes out as −9.97 (asymmetry 0.52) at Sm. That isn't given as a value, since the 4f electrons are frozen as a round shell, which leaves out their own gradient.", "By Löwdin's projections, Cl's p orbital along the axis of Vzz holds 1.78 electrons, and the two across it 1.89 each on average. These counts move charge from anions to cations, so they compare only between sites with like neighbours, and to about 0.03 electron. In our tests an imbalance of under 0.2 electron followed the gradient poorly."]}, "run_times": {"this_property": ["Our DFT code, r²SCAN single point with electric field gradients (24 atoms, 96 k-points): 13 s on 16 vCPUs (AMD EPYC).", "Our DFT code, r²SCAN single point (24 atoms, 96 k-points): 17 s on 16 vCPUs (AMD EPYC).", "Together these used 8.0 vCPU-minutes."]}}